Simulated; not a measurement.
{"material": "Cmc2₁ WP₂(010) on P6/mmm NbB₂(10-11)", "family": "joints between two conductors", "design": {"substrate": "NbB2", "film": "WP2", "fit": 1}, "method": "One abrupt interface between two stoichiometric slabs in vacuum, at 0 K, with the film strained to the substrate. Indices are on the axes of each space group's standard setting. Each crystal was relaxed beforehand in r²SCAN+rVV10 in VASP. The learned potential PET-MAD ranked its faces and endings, and with D3 chose the arrangement, and but for magnetic metals and some other magnets set the film's thinning and inner displacements and each slab's far face, which DFT holds as they are. r²SCAN+rVV10 in our DFT code (PAW, 480 eV, dipole correction) relaxed up to 6 Å on each side of the interface, and the same atoms of each slab alone, for up to three pairs of endings. The values are those of the pair with the highest work of separation less the cost of its two cuts, which is the potential's less what the bare slabs gain in DFT.", "check_against_measurements": {"summary": "The works were compared with published values for 30 pairs. The 6 pairs of solid elements, whose values rest on estimated surface energies, were 0.27 J/m² off (root mean square), but the 24 of a metal on a carbide, nitride or boride, mostly measured as liquid drops and then raised by 28% (the median by which the solid metals' calculated surface energies exceed their liquids' measured surface tensions), were 1.3 J/m² too high on average, and their differences hardly beat predicting none (1.15 against 1.26 J/m²). The work functions of 41 faces, nearly all of elements, were 0.31 eV off, and 0.11 eV too low on average. Works between other compounds, and the distance, are unchecked. About a fifth of the library was added after this comparison: most of its magnets, ordered alloys and semimetals, every crystal of over 24 atoms, and those with Pr, Nd or a noble gas.", "properties": {"work of separation": {"bar": "missed, with an error in a change of 1.18 J/m², against a bar of 0.45 and 1.44 for predicting no change", "least_change_taken_as_resolved": "1.45 J/m²"}, "contact potential": {"bar": "missed, with an error in a change of 0.41 eV, against a bar of 0.30 and 0.82 for predicting no change", "least_change_taken_as_resolved": "0.45 eV"}}}, "warnings": ["Nothing tests how far the two crystals would react in time, or whether this interface could be grown. Other faces, endings or oxygen contents can give very different values."], "substrate": {"formula": "NbB2", "space_group": "P6/mmm", "lattice_lengths_A": [3.098, 3.098, 3.32], "face": "(10-11)", "cells_in_the_ending": 1, "outer_planes_before_relaxing": "B, Nb at 0.3 Å, B at 0.7 Å, B at 2.1 Å", "on_the_relaxed_bare_face": "each element's outermost atom lies at a depth of 0.0 Å for B and 0.4 Å for Nb", "bare_work_function_eV": 4.43}, "film": {"formula": "WP2", "space_group": "Cmc2_1", "lattice_lengths_A": [3.172, 11.144, 4.972], "face": "(010)", "cells_in_the_ending": 1, "outer_planes_before_relaxing": "P, WP at 1.3 Å", "on_the_relaxed_bare_face": "each element's outermost atom lies at a depth of 0.0 Å for P and 1.4 Å for W", "note": "The lattice lengths are the unstrained crystal's, and the bare levels the strained film's.", "bare_work_function_eV": 5.06}, "fit": "6 cells of WP₂(010) on 7 of NbB₂(10-11), with [100] along [1-10-1], in 92.6 Å² and 234 atoms; the film is strained by −0.2% and −1.9% in the plane and +0.6% along its normal", "values": {"work_of_separation_J_per_m2": 1.52, "shortest_distance_across_A": 1.94, "contact_potential_eV": 0.63}, "standard_errors": {}, "definitions": {"work_of_separation_J_per_m2": "The energy to part the interface into two relaxed slabs, with the film still strained.", "shortest_distance_across_A": "The shortest distance between an atom of the substrate and one of the film.", "contact_potential_eV": "The film's work function less the substrate's, on the bare faces that join."}, "search": ["the learned potential PET-MAD, with D3's dispersion, relaxed 32 placings, and has a work of separation of 1.83 J/m² for this one", "NbB₂ ends, before relaxing and in one cell of its face, in B, Nb at 0.3 Å, B at 0.7 Å, B at 2.1 Å", "WP₂ ends, before relaxing and in one cell of its face, in P, WP at 1.3 Å"], "other_endings": [], "bonding": "shortest distance across 1.94 Å (P–B, the film's atom first); contacts within 1.17 times their covalent radii and 0.7 Å of both atoms' shortest: P–B 4.3 per nm² at 1.94–2.08 Å, P–Nb 4.3 per nm² at 2.44–2.70 Å, W–Nb 2.2 per nm² at 3.65–3.74 Å", "structure": {"cell_A": [[-4.647, -4.268, 0.0], [7.746, -12.805, 0.0], [0.0, 0.0, 43.2]], "symbols": "B Nb B B Nb B B Nb B B Nb B B Nb B B Nb B B Nb B B Nb B B Nb B B Nb B B Nb B B Nb B B Nb B B Nb B B Nb B B Nb B B Nb B B Nb B B Nb B B Nb B B Nb B B Nb B B Nb B B Nb B B Nb B B Nb B B Nb B B Nb B B Nb B B Nb B B Nb B B Nb B B Nb B B Nb B B Nb B B Nb B B Nb B B Nb B B Nb B B Nb B B Nb B B Nb B P W P P W P P W P P W P P W P P W P P W P P W P P W P P W P P W P P W P P W P P W P P W P P W P P W P P W P P W P P W P P W P P W P P W P P W P P W P P W P P W P P W P P W P P W P P W P P W P P W P P W P P W P P W P", "substrate_atoms": 126, "positions_from_the_learned_potential_A": [[1.55, -10.89, 7.29], [3.1, -12.68, 7.68], [3.1, -10.26, 7.69], [3.1, -9.16, 9.32], [1.55, -11.0, 9.68], [1.55, -8.59, 10.01], [3.1, -11.73, 11.41], [3.1, -9.31, 11.75], [1.55, -11.18, 12.1], [1.55, -10.06, 13.5], [3.1, -11.93, 13.85], [3.09, -9.51, 14.17], [1.56, -12.65, 15.59], [1.53, -10.24, 15.91], [3.1, -12.08, 16.31], [3.1, -10.98, 17.83], [1.49, -12.8, 17.94], [1.48, -10.43, 18.35], [0.0, -6.62, 7.29], [1.55, -8.41, 7.68], [1.55, -5.99, 7.69], [1.55, -4.9, 9.32], [0.0, -6.73, 9.68], [0.0, -4.32, 10.01], [1.55, -7.46, 11.41], [1.55, -5.04, 11.75], [0.0, -6.91, 12.1], [-0.0, -5.79, 13.5], [1.54, -7.65, 13.82], [1.54, -5.24, 14.18], [-0.01, -8.4, 15.57], [-0.01, -5.98, 15.91], [1.52, -7.83, 16.25], [1.53, -6.75, 17.8], [-0.06, -8.57, 17.93], [-0.04, -6.26, 18.33], [-1.55, -2.35, 7.29], [0.0, -4.15, 7.68], [0.0, -1.72, 7.69], [0.0, -0.63, 9.32], [-1.55, -2.46, 9.68], [6.2, -12.86, 10.01], [-0.0, -3.19, 11.41], [0.0, -0.78, 11.75], [-1.55, -2.64, 12.1], [-1.55, -1.52, 13.5], [-0.0, -3.38, 13.85], [0.0, -0.97, 14.2], [-1.54, -4.11, 15.59], [-1.53, -1.69, 15.95], [0.01, -3.55, 16.3], [0.02, -2.43, 17.81], [-1.53, -4.27, 17.93], [-1.51, -1.93, 18.38], [4.65, -10.89, 7.29], [6.2, -12.68, 7.68], [6.2, -10.26, 7.69], [1.55, -13.43, 9.32], [4.65, -11.0, 9.68], [4.65, -8.59, 10.01], [6.2, -11.73, 11.41], [1.55, -13.58, 11.75], [4.65, -11.18, 12.1], [4.65, -10.06, 13.5], [6.2, -11.92, 13.85], [1.56, -13.78, 14.19], [4.66, -12.64, 15.62], [4.65, -10.23, 15.89], [6.22, -12.07, 16.32], [6.21, -10.9, 17.79], [4.73, -12.79, 18.03], [4.64, -10.36, 18.26], [3.1, -6.62, 7.29], [4.65, -8.41, 7.68], [0.0, -10.26, 7.69], [0.0, -9.16, 9.32], [3.1, -6.73, 9.68], [-1.55, -8.59, 10.01], [-0.0, -11.73, 11.41], [0.0, -9.31, 11.75], [3.1, -6.91, 12.1], [3.1, -5.79, 13.5], [0.0, -11.93, 13.82], [-0.0, -9.52, 14.19], [3.08, -8.38, 15.51], [3.07, -5.99, 15.89], [4.63, -7.82, 16.24], [-0.08, -10.98, 17.69], [3.08, -8.55, 17.84], [3.06, -6.15, 18.28], [-3.1, -6.62, 7.29], [-1.55, -8.41, 7.68], [-1.55, -5.99, 7.69], [-1.55, -4.9, 9.32], [-3.1, -6.73, 9.68], [-3.1, -4.32, 10.01], [-1.55, -7.46, 11.41], [-1.55, -5.04, 11.75], [1.55, -2.64, 12.1], [-3.1, -5.79, 13.5], [-1.55, -7.65, 13.84], [-1.55, -5.24, 14.2], [1.54, -4.13, 15.59], [-3.1, -5.97, 15.93], [-1.56, -7.84, 16.26], [-1.54, -6.72, 17.65], [1.56, -4.34, 18.01], [-3.05, -6.18, 18.4], [3.1, -15.16, 7.29], [-3.1, -4.15, 7.68], [4.65, -14.53, 7.69], [4.65, -13.43, 9.32], [3.1, -15.27, 9.68], [3.1, -12.86, 10.01], [-3.1, -3.19, 11.41], [4.65, -13.58, 11.75], [3.1, -15.45, 12.1], [3.1, -14.33, 13.5], [-3.09, -3.38, 13.85], [4.66, -13.77, 14.21], [3.11, -16.91, 15.6], [3.12, -14.49, 15.93], [-3.09, -3.54, 16.28], [4.7, -15.25, 17.73], [-4.62, -4.26, 18.0], [3.15, -14.63, 18.34], [4.8, -10.46, 35.91], [4.5, -12.45, 34.47], [6.97, -12.79, 34.51], [5.28, -10.98, 32.72], [5.16, -8.55, 32.56], [6.38, -12.13, 31.3], [1.2, -13.52, 30.23], [5.67, -11.41, 29.01], [3.46, -15.98, 28.75], [1.78, -14.21, 27.18], [3.99, -9.63, 26.93], [2.87, -15.3, 25.7], [4.7, -10.36, 24.67], [4.53, -12.48, 23.4], [6.94, -12.8, 23.19], [5.3, -10.95, 21.51], [0.55, -12.79, 21.5], [6.3, -12.34, 20.13], [1.44, -6.9, 35.91], [1.14, -8.9, 34.47], [3.61, -9.23, 34.51], [1.92, -7.43, 32.72], [1.8, -5.0, 32.56], [3.02, -8.58, 31.3], [2.49, -5.7, 30.23], [2.31, -7.85, 29.01], [4.75, -8.16, 28.75], [3.07, -6.38, 27.18], [0.63, -6.07, 26.93], [4.16, -7.48, 25.7], [1.33, -6.77, 24.62], [1.15, -8.89, 23.39], [3.62, -9.14, 23.3], [1.93, -7.41, 21.48], [1.84, -4.96, 21.35], [3.15, -8.69, 20.26], [2.48, -12.59, 35.91], [2.18, -14.59, 34.47], [4.64, -14.93, 34.51], [2.95, -13.12, 32.72], [2.83, -10.69, 32.56], [4.05, -14.27, 31.3], [3.52, -11.39, 30.23], [3.34, -13.54, 29.01], [5.78, -13.85, 28.75], [4.11, -12.07, 27.18], [1.66, -11.77, 26.93], [5.2, -13.17, 25.7], [2.37, -12.51, 24.67], [2.19, -14.62, 23.4], [4.6, -14.94, 23.21], [2.94, -13.09, 21.55], [2.89, -10.67, 21.63], [3.94, -14.32, 20.12], [-0.88, -9.04, 35.91], [3.47, -6.76, 34.47], [1.29, -11.37, 34.51], [-0.4, -9.56, 32.72], [-0.52, -7.13, 32.56], [0.7, -10.71, 31.3], [0.17, -7.83, 30.23], [-0.01, -9.99, 29.01], [2.43, -10.29, 28.75], [0.75, -8.51, 27.18], [-1.69, -8.21, 26.93], [1.84, -9.61, 25.7], [-0.99, -8.9, 24.63], [3.49, -6.73, 23.37], [1.27, -11.33, 23.29], [-0.37, -9.54, 21.41], [-0.52, -7.14, 21.36], [1.03, -10.81, 20.18], [0.41, -1.21, 35.91], [0.11, -3.21, 34.47], [-2.07, -7.81, 34.51], [0.89, -1.74, 32.72], [-3.88, -3.57, 32.56], [-2.66, -7.15, 31.3], [-3.19, -4.28, 30.23], [1.28, -2.16, 29.01], [-0.93, -6.74, 28.75], [-2.61, -4.96, 27.18], [-0.4, -0.38, 26.93], [-1.52, -6.06, 25.7], [0.3, -1.12, 24.64], [0.09, -3.24, 23.36], [-2.08, -7.78, 23.16], [0.78, -1.75, 21.5], [3.79, -16.4, 21.41], [-2.58, -7.07, 20.11], [-1.91, -3.35, 35.91], [-2.21, -5.34, 34.47], [0.26, -5.68, 34.51], [-1.44, -3.87, 32.72], [-1.56, -1.44, 32.56], [-0.34, -5.02, 31.3], [-0.87, -2.14, 30.23], [-1.05, -4.29, 29.01], [1.4, -4.6, 28.75], [-0.28, -2.82, 27.18], [-2.73, -2.52, 26.93], [0.81, -3.92, 25.7], [-2.03, -3.26, 24.64], [-2.22, -5.36, 23.36], [0.25, -5.65, 23.14], [-1.54, -3.91, 21.45], [-1.64, -1.52, 21.43], [-0.22, -5.11, 19.99]], "relaxed_positions_A": [[1.55, -10.89, 7.29], [3.1, -12.68, 7.68], [3.1, -10.26, 7.69], [3.1, -9.16, 9.32], [1.55, -11.0, 9.68], [1.55, -8.59, 10.01], [3.1, -11.73, 11.41], [3.1, -9.31, 11.75], [1.55, -11.18, 12.1], [1.55, -10.06, 13.5], [3.1, -11.91, 13.84], [3.09, -9.5, 14.18], [1.55, -12.61, 15.59], [1.53, -10.21, 15.92], [3.1, -12.04, 16.33], [3.09, -10.91, 17.83], [1.5, -12.74, 17.95], [1.47, -10.35, 18.36], [0.0, -6.62, 7.29], [1.55, -8.41, 7.68], [1.55, -5.99, 7.69], [1.55, -4.9, 9.32], [0.0, -6.73, 9.68], [0.0, -4.32, 10.01], [1.55, -7.46, 11.41], [1.55, -5.04, 11.75], [0.0, -6.91, 12.1], [0.0, -5.79, 13.5], [1.54, -7.63, 13.81], [1.54, -5.22, 14.18], [-0.01, -8.35, 15.57], [-0.0, -5.94, 15.89], [1.52, -7.79, 16.27], [1.53, -6.69, 17.82], [-0.04, -8.49, 17.92], [-0.03, -6.2, 18.36], [-1.55, -2.35, 7.29], [0.0, -4.15, 7.68], [0.0, -1.72, 7.69], [0.0, -0.63, 9.32], [-1.55, -2.46, 9.68], [6.2, -12.86, 10.01], [0.0, -3.19, 11.41], [0.0, -0.78, 11.75], [-1.55, -2.64, 12.1], [-1.55, -1.52, 13.5], [-0.0, -3.35, 13.84], [0.0, -0.95, 14.21], [-1.54, -4.07, 15.6], [-1.53, -1.65, 15.95], [0.01, -3.51, 16.31], [0.02, -2.37, 17.82], [-1.51, -4.24, 17.94], [-1.52, -1.87, 18.41], [4.65, -10.89, 7.29], [6.2, -12.68, 7.68], [6.2, -10.26, 7.69], [1.55, -13.43, 9.32], [4.65, -11.0, 9.68], [4.65, -8.59, 10.01], [6.2, -11.73, 11.41], [1.55, -13.58, 11.75], [4.65, -11.18, 12.1], [4.65, -10.06, 13.5], [6.2, -11.9, 13.85], [1.56, -13.76, 14.2], [4.66, -12.6, 15.63], [4.64, -10.18, 15.89], [6.22, -12.03, 16.35], [6.21, -10.84, 17.8], [4.7, -12.72, 18.04], [4.64, -10.3, 18.27], [3.1, -6.62, 7.29], [4.65, -8.41, 7.68], [0.0, -10.26, 7.69], [0.0, -9.16, 9.32], [3.1, -6.73, 9.68], [-1.55, -8.59, 10.01], [0.0, -11.73, 11.41], [0.0, -9.31, 11.75], [3.1, -6.91, 12.1], [3.1, -5.79, 13.5], [0.0, -11.9, 13.82], [-0.0, -9.49, 14.19], [3.08, -8.35, 15.52], [3.07, -5.95, 15.89], [4.64, -7.78, 16.25], [-0.07, -10.92, 17.69], [3.08, -8.48, 17.85], [3.07, -6.08, 18.29], [-3.1, -6.62, 7.29], [-1.55, -8.41, 7.68], [-1.55, -5.99, 7.69], [-1.55, -4.9, 9.32], [-3.1, -6.73, 9.68], [-3.1, -4.32, 10.01], [-1.55, -7.46, 11.41], [-1.55, -5.04, 11.75], [1.55, -2.64, 12.1], [-3.1, -5.79, 13.5], [-1.55, -7.63, 13.83], [-1.55, -5.22, 14.2], [1.54, -4.09, 15.59], [-3.09, -5.93, 15.94], [-1.56, -7.8, 16.27], [-1.54, -6.66, 17.66], [1.54, -4.29, 17.99], [-3.05, -6.13, 18.43], [3.1, -15.16, 7.29], [-3.1, -4.15, 7.68], [4.65, -14.53, 7.69], [4.65, -13.43, 9.32], [3.1, -15.27, 9.68], [3.1, -12.86, 10.01], [-3.1, -3.19, 11.41], [4.65, -13.58, 11.75], [3.1, -15.45, 12.1], [3.1, -14.33, 13.5], [-3.1, -3.36, 13.83], [4.65, -13.76, 14.21], [3.1, -16.87, 15.61], [3.11, -14.45, 15.93], [-3.1, -3.5, 16.3], [4.7, -15.2, 17.74], [-4.63, -4.18, 18.02], [3.16, -14.58, 18.36], [4.81, -10.42, 35.94], [4.51, -12.41, 34.5], [6.98, -12.75, 34.54], [5.29, -10.94, 32.75], [5.17, -8.51, 32.59], [6.39, -12.09, 31.33], [1.21, -13.48, 30.26], [5.68, -11.37, 29.04], [3.47, -15.94, 28.78], [1.8, -14.16, 27.21], [4.0, -9.59, 26.96], [2.89, -15.26, 25.73], [4.71, -10.32, 24.69], [4.55, -12.45, 23.42], [6.97, -12.78, 23.21], [5.36, -10.92, 21.56], [0.58, -12.77, 21.48], [6.32, -12.28, 20.16], [1.46, -6.86, 35.94], [1.15, -8.85, 34.5], [3.62, -9.19, 34.54], [1.93, -7.38, 32.75], [1.81, -4.95, 32.59], [3.03, -8.53, 31.33], [2.5, -5.65, 30.26], [2.32, -7.81, 29.04], [4.76, -8.12, 28.78], [3.09, -6.34, 27.21], [0.64, -6.03, 26.96], [4.18, -7.44, 25.73], [1.35, -6.72, 24.65], [1.18, -8.85, 23.41], [3.65, -9.13, 23.29], [1.95, -7.36, 21.53], [1.83, -4.92, 21.33], [3.14, -8.61, 20.29], [2.49, -12.55, 35.94], [2.19, -14.54, 34.5], [4.66, -14.88, 34.54], [2.97, -13.08, 32.75], [2.85, -10.64, 32.59], [4.07, -14.22, 31.33], [3.54, -11.35, 30.26], [3.35, -13.5, 29.04], [5.8, -13.81, 28.78], [4.12, -12.03, 27.21], [1.67, -11.72, 26.96], [5.21, -13.13, 25.73], [2.39, -12.45, 24.69], [2.21, -14.58, 23.44], [4.63, -14.92, 23.21], [2.97, -13.09, 21.61], [2.91, -10.64, 21.6], [3.97, -14.28, 20.16], [-0.87, -8.99, 35.94], [3.48, -6.72, 34.5], [1.3, -11.33, 34.54], [-0.39, -9.52, 32.75], [-0.51, -7.09, 32.59], [0.71, -10.67, 31.33], [0.18, -7.79, 30.26], [-0.0, -9.94, 29.04], [2.44, -10.25, 28.78], [0.76, -8.47, 27.21], [-1.68, -8.17, 26.96], [1.85, -9.57, 25.73], [-0.97, -8.85, 24.65], [3.51, -6.7, 23.4], [1.3, -11.29, 23.27], [-0.33, -9.51, 21.44], [-0.49, -7.09, 21.35], [1.01, -10.76, 20.2], [0.42, -1.17, 35.94], [0.12, -3.16, 34.5], [-2.06, -7.77, 34.54], [0.9, -1.69, 32.75], [-3.87, -3.53, 32.59], [-2.65, -7.11, 31.33], [-3.18, -4.23, 30.26], [1.29, -2.12, 29.04], [-0.92, -6.69, 28.78], [-2.59, -4.91, 27.21], [-0.39, -0.34, 26.96], [-1.5, -6.01, 25.73], [0.31, -1.08, 24.68], [0.11, -3.2, 23.41], [-2.05, -7.77, 23.15], [0.82, -1.74, 21.56], [3.8, -16.38, 21.41], [-2.57, -7.01, 20.14], [-1.9, -3.3, 35.94], [-2.2, -5.3, 34.5], [0.27, -5.63, 34.54], [-1.42, -3.83, 32.75], [-1.54, -1.4, 32.59], [-0.32, -4.98, 31.33], [-0.85, -2.1, 30.26], [-1.03, -4.25, 29.04], [1.41, -4.56, 28.78], [-0.27, -2.78, 27.21], [-2.72, -2.47, 26.96], [0.82, -3.88, 25.73], [-2.02, -3.21, 24.67], [-2.21, -5.33, 23.41], [0.27, -5.62, 23.16], [-1.49, -3.9, 21.54], [-1.6, -1.48, 21.43], [-0.26, -4.99, 20.04]], "largest_force_eV_per_A": 0.033}, "run_times": ["structure search with the learned potential PET-MAD and D3 (234 atoms): 451 s on 16 vCPUs (AMD EPYC).", "r²SCAN+rVV10 relaxation of a slab in our DFT code, 3 runs (108 to 234 atoms): 155 to 1,174 s each on 16 vCPUs (AMD EPYC).", "r²SCAN+rVV10 single point of a slab in our DFT code, 3 runs (108 to 234 atoms): 57 to 816 s each on 16 vCPUs (AMD EPYC)."]}